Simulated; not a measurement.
{"formula": "NiPd3Al4", "space_group": "P4/mmm", "property": "orbital make-up of the electronic states", "method": {"name": "r²SCAN, with Löwdin's projections of the states", "program": "our DFT code", "known_error": "In our tests on 61 crystals, our DFT code and VASP agreed within 0.05 eV on a centre and 1 point on a share nine times in ten, but another choice of orbitals often changes a share by 10 to 60% of itself, and typically moves a centre by 0.1 eV, or by 0.3 for an early metal's d and 0.7 for a metal's p."}, "notes": ["Our DFT code projects the states on free atoms' orbitals, made orthogonal by Löwdin's method, and our own script averages over energy, so counts and shares are approximate.", "A shell's centre is the mean energy of the middle 80% of its filled states, over all its element's atoms, and its marks are the means around their 10% and 90% points. Its count includes its share of the bonds, so a formally empty shell has one too.", "Energies are from the Fermi level, and states are counted down to −12 eV, or −17 for Al 3p. A shell may have gaps between its marks, so its centre is a mean and needn't be a level. Weight in a distant band can pull a mark far out, and the centre too.", "Densities of states are of both spins, and are converged to about 5%, except beside narrow peaks and in dips. Those at the Fermi level are averaged over about 0.1 eV, so beside a steep edge they take in its tail.", "The rest of the states lies in shells that aren't named, such as most elements' outer s, or in no orbital, as between the atoms. Most metals' empty p shells aren't projected on, so their neighbours' counts and shares take in part of that weight."], "structure": {"cell": {"a": 2.986, "c": 12.2}, "sites": [["Ni", "1a", 0, 0, 0], ["Pd", "1b", 0, 0, 0.5], ["Pd", "2g", 0, 0, 0.2416], ["Al", "2h", 0.5, 0.5, 0.1121], ["Al", "2h", 0.5, 0.5, 0.3712]], "relaxed_in": "r²SCAN", "starting_structure": "a calculated one from the Alexandria database"}, "values": {"filled_shells": {"Ni 3d": {"electrons_per_atom": 9.0, "centre_eV": -2.25, "lower_mark_eV": -3.8, "upper_mark_eV": -1.0}, "Pd 4d": {"electrons_per_atom": 9.4, "centre_eV": -4.19, "lower_mark_eV": -6.1, "upper_mark_eV": -2.3}, "Al 3p": {"electrons_per_atom": 2.2, "centre_eV": -4.4, "lower_mark_eV": -8.2, "upper_mark_eV": -0.8}}, "states_at_the_fermi_level_per_eV_per_atom": 0.32, "mean_states_per_eV_per_atom_in_ranges_from_the_fermi_level": {"−1.5 to 0 eV": 0.41, "−0.3 to 0 eV": 0.37, "0 to 0.3 eV": 0.31, "0 to 1.5 eV": 0.23}, "shares_at_the_fermi_level_percent": {"Al 3p": 43, "Pd 4d": 23, "Ni 3d": 18, "the rest": 17}, "states_at_the_fermi_level_per_eV_per_atom_of_its_element": {"Ni 3d": 0.47, "Pd 4d": 0.2, "Al 3p": 0.28}}, "ground_state": {"method": "r²SCAN", "program": "our DFT code", "energy_above_hull_meV_per_atom": 35, "magnetic_order": "none"}, "notes_on_the_results": {"notes": ["Within 1.5 eV of the Fermi level the density of states, per eV and atom and averaged over about 0.1 eV, is highest (0.68) at −0.80 eV. It stays above half of that from −1.18 to −0.03 eV. Within 1.5 eV of the Fermi level it is lowest (0.17) at the upper end of that range."]}, "run_times": {"this_property": ["Our DFT code, r²SCAN single point with density of states (8 atoms, 432 k-points, 2,904-point k-mesh for the density of states): 11 s on 16 vCPUs (AMD EPYC)."]}}